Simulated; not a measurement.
{"formula": "Gd3FeAlS7", "space_group": "P6_3", "property": "magnetic ground state among collinear orders", "method": {"name": "r²SCAN", "program": "dft", "known_error": "On insulators without a U in our tests, it told rightly whether a magnet has a net moment or is an antiferromagnet in 124 of 135, missed measured ordered moments by 0.4 μB on average, and gave an order to 9 of 22 that really have none. Its competing phases and elements may have used one too. Put on one zero, their energies agreed within 0.13 meV per atom in nine of ten, but about one magnetic run in fifty ended in another state."}, "notes": ["The moments are spins alone, and a site's is that within a sphere whose radius is about 0.4 of its atom's shortest bond."], "caution": "Some of these results are doubtful; see the notes after them.", "values": {"magnetic_order": "ferrimagnetic", "kind_of_order_is_decided_in_this_method": false, "net_moment_μB_per_formula_unit": 7.0, "magnetisation_T": 0.33, "site_moments_μB": {"Gd": [6.97, -6.98], "Fe": [3.33, -3.33]}, "list_of_orders_from_another_structure_or_filling": [{"order": "the ground state's order (spins opposed in all of the Fe–Fe pairs at 3.11 Å, 1/3 of the Gd–Gd pairs at 4.23 Å, 2/3 at 4.45 Å and 2/3 at 5.59 Å)", "energy_meV_per_magnetic_atom": -48}, {"order": "spins opposed in all of the Fe–Fe pairs at 3.11 Å, 2/3 of the Gd–Gd pairs at 4.23 Å, 2/3 at 4.45 Å and 1/3 at 5.59 Å", "energy_meV_per_magnetic_atom": -46}, {"order": "spins opposed in all of the Fe–Fe pairs at 3.11 Å, 1/3 of the Gd–Gd pairs at 4.23 Å, 1/3 at 4.45 Å and 1/3 at 5.59 Å", "energy_meV_per_magnetic_atom": -46}, {"order": "Fe opposed to Gd", "energy_meV_per_magnetic_atom": -6.7}, {"order": "parallel spins", "energy_meV_per_magnetic_atom": 0}]}, "structure": {"cell": {"a": 9.702, "c": 6.155}, "sites": [["Gd", "6c", 0.1531, 0.3773, 0], ["Fe", "2a", 0, 0, 0.3249], ["Al", "2b", "1/3", "2/3", 0.4238], ["S", "2b", "1/3", "2/3", 0.7859], ["S", "6c", 0.0924, 0.5706, 0.2719], ["S", "6c", 0.1, 0.2357, 0.5839]], "relaxed_in": "r²SCAN", "starting_structure": "a calculated one from the Open Quantum Materials Database"}, "ground_state": {"method": "r²SCAN", "program": "dft", "energy_above_hull_meV_per_atom": 8}, "notes_on_the_results": {"notes": ["By their coarse meshes of k-points, the list's energies can be several meV off.", "The magnetic order is undecided, since the lowest states are too close to rank with confidence. One of them has opposed spins and no net moment, and the values are for another. Fe spins are opposed in all of the Fe–Fe pairs at 3.08 Å. Gd spins are opposed in 1/3 of the Gd–Gd pairs at 4.25 Å and in 2/3 at 4.43 Å.", "This is the lowest state found from 31 collinear starts. The list's distances and energies, per Gd or Fe atom, are from rougher runs with fewer k-points, on the structure to which parallel spins first relaxed. With the two compared states relaxed and with the full k-points, this state lies 16.3 meV per Gd or Fe atom below parallel spins. The list leaves out further states, from −46 up. In the list, the states at −6.7 and 0 are metals.", "Parallel spins gain 37 meV per Gd or Fe atom by a distortion that changes the crystal's symmetry, to which an opposed order led, and the comparison allows for that.", "In its magnetic order, a distortion strains the crystal by up to 0.4% and shifts atoms by up to 0.03 Å, which is averaged out in the structure that is given. Before that averaging, Fe has 6 S at 2.46 to 2.56 Å.", "The list is from before parallel spins gained 37 meV per Gd or Fe atom, so its differences hold much of that gain, and aren't couplings of the spins.", "Without a U, the gap in r²SCAN of a compound with moments on an open d shell can be several times too narrow."]}}